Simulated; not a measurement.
{"material": "amorphous Al₅₈Y₃₀Hf₁₂ oxynitride with 24% N", "family": "amorphous high-κ oxides", "design": {"base": "Al", "second": "Hf", "second_percent": 12, "third": "Y", "third_percent": 30, "fourth": null, "fourth_percent": 0, "nitrogen": 24}, "nominal_atomic_percent": {"Al": 24.24, "Hf": 5.01, "N": 13.97, "O": 44.24, "Y": 12.54}, "method": "The learned potential PET-MAD-S 1.6 cooled 6 melts of about 100 atoms (starting temperature 3500 to 4000 K) at 78 to 88 K/ps, with its pressure corrected to DFT's, to 45% of their starting temperature, and then to 300 K in a few ps. r²SCAN+rVV10 then relaxed each glass's atoms and volume at 0 K. Springs kept the hot anions from pairing. So fast a quench leaves more disorder than a real glass has, and the composition may really crystallise or unmix. VASP then calculated the cells in r²SCAN+rVV10 at one k-point, without spin. A cell counts as relaxed if no force is over 0.15 eV/Å. A learned potential proposes how the ions follow a strain or a field, and directions in which it slides are pinned. That can leave one cell's modulus a fifth too high. The moduli are Voigt's averages, an upper bound. Neighbours are counted within 1.32 times the cation's usual distance to its three nearest anions, and their means are over the cations. The mean bond length averages each kind of bond's median. The formation energy is from the elements' crystals and molecules, whose runs had their own cutoff and k-meshes, with no correction. The electrons' responses are plain r²SCAN's. The spectrum is of independent electrons on a finer mesh, with the empty bands raised by HSE06's shift. Tauc's line is fitted where α is 30,000 to 200,000 per cm, and no gap is given where it ends well below the cells' lowest transitions. The index is at 633 nm, from ε∞ in a finite field, with that spectrum's dispersion.", "check_against_measurements": {"summary": "Against measurements on dense films and bulk glasses of oxides and oxynitrides, this method's mean error, and its root-mean-square error in a change, were: density 1% low and 5% (45 cases); Young's modulus 18% low and 21% (29 cases); index 1% high and 3% (34 cases); dielectric constant κ 3% low and 37% (76 cases); Tauc gap 13% low and 23% (31 cases, and 1 with no value). Over amorphous materials of all sorts, they were 1% high and 2% for 50 bond lengths, and 1% high and 13% for 53 coordination numbers. No formation energy or thermal conductivity was compared.", "properties": {"density": {"bar": "met", "least_change_taken_as_resolved": "12%"}, "Young's modulus": {"bar": "missed, with an error in a change of 21% (23% among films), against a bar of 11% and 64% for predicting no change", "least_change_taken_as_resolved": "26%"}, "refractive index": {"bar": "missed, with an error in a change of 4.1% among films, against a bar of 3.5% and 19% for predicting no change", "least_change_taken_as_resolved": "7%"}, "dielectric constant κ": {"bar": "missed, with an error in a change of 37% (45% among films), against a bar of 15% and 90% for predicting no change", "least_change_taken_as_resolved": "57%"}, "Tauc gap": {"bar": "missed, with an error in a change of 23%, against a bar of 9% and 39% for predicting no change", "least_change_taken_as_resolved": "26%"}, "mean bond length": {"bar": "missed, with an error in a change of 2.7% among films, against a bar of 2% and 22% for predicting no change", "least_change_taken_as_resolved": "4%"}, "mean coordination number": {"bar": "missed, with an error in a change of 13% (15% among films), against a bar of 10% and 69% for predicting no change", "least_change_taken_as_resolved": "17%"}}}, "density_g_per_cm3": {"mean": 4.718, "standard_error": 0.04, "cells": 6}, "youngs_modulus_gpa": {"mean": 138.095, "standard_error": 5.063, "cells": 6}, "refractive_index": {"mean": 1.953, "standard_error": 0.006, "cells": 4}, "static_dielectric_constant": {"mean": 13.664, "standard_error": 0.676, "cells": 4}, "tauc_gap_ev": {"mean": 4.519, "standard_error": 0.156, "cells": 4}, "mean_coordination": {"mean": 4.972, "standard_error": 0.038, "cells": 6}, "mean_bond_length_angstrom": {"mean": 2.051, "standard_error": 0.004, "cells": 6}, "formation_energy_ev_per_atom": {"mean": -2.963, "standard_error": 0.009, "cells": 6}, "reuss_lower_bound_on_youngs_modulus_gpa": 129.794, "neighbours": {"Al": {"N": {"number": 1.221, "median_distance_angstrom": 1.852}, "O": {"number": 2.897, "median_distance_angstrom": 1.787}}, "Hf": {"N": {"number": 1.733, "median_distance_angstrom": 2.114}, "O": {"number": 4.133, "median_distance_angstrom": 2.119}}, "N": {"Al": {"number": 2.107, "median_distance_angstrom": 1.852}, "Hf": {"number": 0.619, "median_distance_angstrom": 2.114}, "Y": {"number": 1.262, "median_distance_angstrom": 2.38}}, "O": {"Al": {"number": 1.591, "median_distance_angstrom": 1.787}, "Hf": {"number": 0.47, "median_distance_angstrom": 2.119}, "Y": {"number": 1.379, "median_distance_angstrom": 2.324}}, "Y": {"N": {"number": 1.413, "median_distance_angstrom": 2.38}, "O": {"number": 4.853, "median_distance_angstrom": 2.324}}}, "spectrum": {"note": "Near and below the gap it includes the defect states that so fast a quench leaves.", "photon_energy_ev": [3.5, 4.0, 4.5, 5.0, 5.5, 6.0, 6.5, 7.0, 7.5], "epsilon_2": [0.002, 0.021, 0.064, 0.238, 0.869, 1.598, 2.111, 2.731, 3.316]}, "notes_on_the_results": {"remarks": ["HSE06's highest filled and lowest empty levels at Γ, which may be a defect's, lie 4.02, 4.12, 3.52, 4.17 eV apart in the cells. It puts the six levels on each side of the gap 0.92 eV further apart, on average, than r²SCAN does.", "Tauc's line is fitted to the cells' mean r²SCAN spectrum of independent electrons, raised by that much, where α is 30,000 to 200,000 cm⁻¹. α first reaches 10,000 cm⁻¹ at 4.60 eV and 100,000 cm⁻¹ at 5.50 eV.", "The cells' own indices are 1.942, 1.968, 1.944, 1.958, and those cells' mean density is 4.672 g/cm³."]}, "run_times": ["melt and quench on the learned potential PET-MAD-S 1.6 (with VASP's single points, to correct its pressure), 6 runs (98 to 103 atoms): 7,004 to 12,800 s each on 4 vCPUs (AMD EPYC).", "r²SCAN+rVV10 relaxation in VASP, 6 runs (98 to 103 atoms): 377 to 837 s each on 16 vCPUs (AMD EPYC, Intel Xeon).", "r²SCAN response to a field in VASP, 4 runs (98 to 103 atoms): 1,336 to 2,513 s each on 16 vCPUs (AMD EPYC).", "r²SCAN+rVV10 force constants in VASP, 4 runs (98 to 103 atoms): 565 to 815 s each on 16 vCPUs (AMD EPYC).", "r²SCAN+rVV10 elastic constants in VASP, 6 runs (98 to 103 atoms): 701 to 1,099 s each on 16 vCPUs (AMD EPYC, Intel Xeon).", "HSE06 levels in VASP, 4 runs (98 to 103 atoms): 195 to 251 s each on 16 vCPUs (AMD EPYC).", "r²SCAN optical spectrum in VASP, 4 runs (98 to 103 atoms): 604 to 1,033 s each on 16 vCPUs (AMD EPYC, Intel Xeon)."]}